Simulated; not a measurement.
{"formula": "MnRh", "space_group": "Pm-3m", "property": "phonon spectrum", "method": {"name": "harmonic phonons by finite displacements in r²SCAN", "program": "The DFT code for the forces and phonopy 4.13 for the interpolation, with our own scripts for the force constants and sums", "known_error": "In our tests on crystals that r²SCAN makes magnetic metals, the highest optical frequency at Γ, without any longitudinal shift, was typically 4% from the measured one and at worst 19% (12 crystals), but it gave a stable ferromagnet (hcp Co) a large imaginary mode in two programs."}, "notes": ["The force constants are from frozen waves at 8 distinct wavevectors, on a superlattice that is at least 12 Å across.", "In its magnetic state the force constants repeat in a cell 2 times the primitive one, in which modes are counted.", "The electrons are smeared by 0.15 eV, which weakens any anomaly that comes from the Fermi surface.", "The modes are counted in a larger cell than the crystal's primitive one, and each wave holds several of the crystal's own. So Γ, the zone's boundary and a wave that doubles the cell are here the larger cell's, and no frequency counts as the crystal's value at one of those.", "The sums over the modes are given whether or not the crystal survives to each temperature, and leave out anharmonicity, thermal expansion, the electrons' part and the spins' part.", "The k-points can move a metal's low modes far: in our tests a denser mesh raised one by half in one metal, and made a large imaginary one real in another.", "An instability that the Fermi surface causes between the calculated wavevectors could be missed, as could a weak one to a uniform strain.", "The Debye temperature is that of a Debye spectrum with the same mean frequency, and can lie far from the usual one, which rests on the sound waves.", "Wavevectors q are in the reciprocal axes of the conventional cell.", "The remaining notes are on the crystal's structure and ground state.", "r²SCAN can give a metal moments that are too large, or that the real one lacks, and can choose the wrong order.", "r²SCAN's large moments on Mn made several metals' volumes over 5% too large in our tests."], "caution": "The crystal's structure or ground state is in some doubt; see the notes after the results.", "structure": {"cell": {"a": 3.034}, "sites": [["Mn", "1a", 0, 0, 0], ["Rh", "1b", 0.5, 0.5, 0.5]], "relaxed_in": "r²SCAN", "starting_structure": "a measured one from the Crystallography Open Database"}, "values": {"has_imaginary_modes": false, "highest_frequency_cm-1": 259, "dispersion_in_the_larger_cell_cm-1": {"(ζ, 0, 0)": {"ζ = 0": [0, 0, 0, 164, 164, 170, 226, 228, 228, 229, 229, 229], "ζ = 1/8*": [48, 49, 61, 151, 155, 165, 222, 224, 225, 229, 236, 238], "ζ = 1/4": [91, 92, 111, 123, 130, 159, 207, 217, 218, 238, 247, 249], "ζ = 3/8*": [92, 99, 124, 125, 143, 155, 193, 206, 208, 251, 256, 257], "ζ = 1/2": [76, 85, 138, 139, 148, 159, 188, 200, 201, 257, 259, 259]}, "(ζ, ζ, 0)": {"ζ = 0": [0, 0, 0, 164, 164, 170, 226, 228, 228, 229, 229, 229], "ζ = 1/8*": [26, 67, 100, 142, 143, 166, 221, 222, 229, 230, 236, 240], "ζ = 1/4": [53, 111, 115, 122, 148, 154, 206, 212, 232, 236, 241, 249], "ζ = 3/8*": [76, 112, 126, 131, 143, 150, 189, 204, 219, 250, 253, 254], "ζ = 1/2": [76, 85, 138, 139, 148, 159, 188, 200, 201, 257, 259, 259]}, "(ζ, ζ, ζ)": {"ζ = 0": [0, 0, 0, 164, 164, 170, 226, 228, 228, 229, 229, 229], "ζ = 1/16*": [27, 29, 68, 152, 159, 166, 223, 227, 228, 229, 232, 234], "ζ = 1/8*": [55, 56, 120, 133, 148, 154, 218, 228, 228, 230, 235, 240], "ζ = 3/16*": [80, 81, 122, 131, 134, 149, 217, 228, 229, 231, 235, 239], "ζ = 1/4": [95, 104, 111, 119, 128, 149, 224, 227, 228, 231, 235, 236]}}, "density_of_states": {"bin_width_cm-1": 20, "percent_of_modes": [0, 1, 2, 4, 7, 10, 13, 14, 1, 4, 13, 15, 18]}, "mean_frequency_cm-1": 174, "mean_frequency_by_element_cm-1": {"Mn": 205, "Rh": 143}, "debye_temperature_of_the_mean_frequency_K": 333, "widest_gap_cm-1": 18, "branch_groups": [{"branches": 6, "range_cm-1": [0, 170], "kinetic_energy_percent": {"Rh": 81, "Mn": 19}}, {"branches": 6, "range_cm-1": [188, 259], "kinetic_energy_percent": {"Mn": 81, "Rh": 19}}], "zero_point_energy_meV_per_atom": 32.3, "vibrational_free_energy_meV_per_atom": {"50 K": 32, "100 K": 29, "200 K": 11, "298 K": -17, "600 K": -146, "1000 K": -377}, "vibrational_entropy_J_per_K_mol_atoms": {"50 K": 2.6, "100 K": 9.9, "200 K": 23.0, "298 K": 32.0, "600 K": 48.9, "1000 K": 61.5}, "isochoric_heat_capacity_J_per_K_mol_atoms": {"50 K": 6.1, "100 K": 15.2, "200 K": 21.7, "298 K": 23.4, "600 K": 24.5, "1000 K": 24.8}, "isochoric_specific_heat_at_298_K_J_per_g_K": 0.296, "mean_on_site_force_constant_N_per_m": {"Mn": 144, "Rh": 140}, "rms_displacement_along_one_axis_at_298_K_Å": {"Mn": 0.076, "Rh": 0.077}, "rms_displacement_along_one_axis_at_0_K_Å": {"Mn": 0.042, "Rh": 0.036}}, "ground_state": {"method": "r²SCAN", "program": "dft", "energy_above_hull_meV_per_atom": 0, "magnetic_order": "antiferromagnetic", "kind_of_order_is_decided_in_this_method": false}, "notes_on_the_results": {"notes": ["At Γ the optical modes are at 164 (×2), 170, 226, 228 (×2), 229 and 229 (×2) cm⁻¹.", "On the zone's boundary, where a wave doubles the cell, the lowest mode at each point is 76 cm⁻¹ at q = (1/2, 0, 0) and 95 cm⁻¹ at q = (1/4, 1/4, 1/4). The softest has 67% of its kinetic energy on Rh and 33% on Mn.", "The forces are those of its calculated antiferromagnetic order at 0 K.", "The dispersion's lines are in the reciprocal axes of the conventional cell, and run from Γ up to the wave that doubles the cell in which modes are counted, so each point also has the modes that are folded onto it. A point with * is interpolated, which is least sure for the lowest branches, and can make a real mode imaginary. The moments make some equivalent directions unlike. Each line is only one of those, and its indices don't say which.", "The remaining notes are on the crystal's structure and ground state.", "The magnetic order is undecided, since the lowest states are too close to rank with confidence."]}, "run_times": {"this_property": ["r²SCAN single point, 34 runs (spin-polarised): from 31 s (8 atoms, 1,600 k-points) to 14 min (32 atoms, 400 k-points) on 16 vCPUs, summing to 1.9 h.", "phonopy, phonon spectrum and thermal properties from given force constants (4 atoms): 1 s on 4 vCPUs (AMD EPYC).", "phonopy, phonon density of states from given force constants (4 atoms): 2 s on 4 vCPUs (AMD EPYC).", "phonopy, phonon dispersion from given force constants (4 atoms): 2 s on 4 vCPUs (AMD EPYC).", "Together these used 31 vCPU-hours."]}}